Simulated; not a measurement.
{"material": "amorphous Hf₅₄Nb₂₄Zr₂₂ oxide", "nominal_atomic_percent": {"Hf": 17.31, "Nb": 7.69, "O": 67.95, "Zr": 7.05}, "how_its_cells_were_made": "The learned potential PET-MAD-S 1.6 cooled 6 melts of about 102 atoms (starting temperature 3900 to 4400 K) at 85 to 270 K/ps, with its pressure corrected to DFT's, to 45% of their starting temperature, and then to 300 K in a few ps. VASP, in r²SCAN+rVV10 without spin, then relaxed each glass's atoms and volume at 0 K. Springs kept the hot anions from pairing. So fast a quench leaves more disorder than a real glass has, and the composition may really crystallise or unmix.", "cells": 6, "density": {"method": "The volume that VASP's r²SCAN+rVV10 gave after the learned potential's quench.", "known_error": "It was 4% from the measured density (root mean square) in 45 oxide glasses and dense films.", "g_per_cm3": 7.3}, "thermal_conductivity": {"method": "Calculated by the harmonic theory of Allen and Feldman, in r²SCAN+rVV10 without spin, by our plane-wave PAW DFT code. That relaxed each cell's atoms again at its volume, to 0.003 eV/Å, and found its force constants by perturbation theory, at 500 eV and Γ. They were interpolated to 4×4×4 wavevectors, with the long-ranged forces of the Born charges. A mode's diffusivity sums its couplings to the others by the heat flux, and we gave that sum's delta function a Gaussian's standard deviation of 1.1 to 1.2 meV, which is four spacings of the lower half of the modes. The modes have Bose–Einstein statistics, and the structure is frozen at every temperature. Anharmonicity, the long free paths of sound waves, any electrons' heat and a film's interfaces are left out.", "known_error": "It usually reads low, and it failed its check on films. For about 55 bulk oxide glasses at room temperature, it gave a median 0.8 of the measured value, and 0.65 to 1.1 for eight in ten. About a quarter of those were measured as diffusivities, which we multiplied by our own heat capacities. For 19 oxide and nitride films the median was 0.8 too, but that range was 0.5 to 1.6, and it predicted the changes between one laboratory's films no better than assuming none. In–Zn and In–Ga–Zn oxides read 0.45 to 0.75, and no oxide of Hf or Zr could be checked. Other temperatures are nearly unchecked, and the cold values can be much lower still, as Si₃N₄'s was at 100 K.", "numerical_tests": "In tests on three to fourteen oxide cells each, other k-points, a higher cutoff or HSE06 moved the value at 300 K by under 2%. Twice the atoms moved Al₂O₃'s by 2%, and SiO₂'s by −1 ± 8%. VASP's force constants, with our own sum, agreed within 3% in two cells.", "cautions": ["Some of these results are doubtful; see the notes after them."], "at_300_k_w_per_m_k": 0.875, "its_standard_error_over_the_cells": 0.03, "by_cell_at_300_k_w_per_m_k": {"1": 0.925, "2": 0.979, "3": 0.864, "4": 0.76, "5": 0.891, "6": 0.829}, "thermal_diffusivity_at_300_k_mm2_per_s": 0.353, "by_temperature_w_per_m_k": {"100 K": 0.417, "150 K": 0.586, "200 K": 0.714, "250 K": 0.807, "300 K": 0.875, "400 K": 0.96, "500 K": 1.01, "600 K": 1.04}, "notes_on_the_results": {"cautions": ["In cells 1, 3, 4 and 6, some interpolated modes away from Γ are imaginary, and are left out."]}}, "minimum_thermal_conductivity": {"method": "Cahill and Pohl's formula, for comparison, with the speeds of sound from Voigt's averages of VASP's r²SCAN+rVV10 elastic constants. For those a learned potential proposed how the ions follow a strain.", "known_error": "For about 75 oxides and nitrides, the value at 300 K was a median 1.0 times the measured one, and 0.7 to 1.6 for eight in ten. Such cells' Young's moduli average about a fifth under the measured ones, so the speeds are probably a tenth low.", "longitudinal_and_transverse_speeds_km_per_s": [4.88, 2.53], "at_300_k_w_per_m_k": 0.92, "at_high_temperature_w_per_m_k": 1.0}, "thermodynamics": {"method": "Our harmonic sums over the same r²SCAN+rVV10 modes of our DFT code, at constant volume.", "known_error": "They weren't checked against measurements. They leave out anharmonicity, expansion, the glass transition and the configurational entropy.", "heat_capacity_j_per_g_k": {"100 K": 0.138, "150 K": 0.209, "200 K": 0.265, "250 K": 0.308, "300 K": 0.339, "400 K": 0.378, "500 K": 0.401, "600 K": 0.415}, "vibrational_entropy_at_300_k_j_per_k_and_mole_of_atoms": 19.6, "zero_point_energy_mev_per_atom": 69.2}, "vibrations": {"method": "Our sums over the same harmonic r²SCAN+rVV10 modes and Allen–Feldman diffusivities of our DFT code, with the cells pooled. A participation ratio is 1 where all atoms share a mode's energy equally.", "known_error": "They weren't checked against measurements. In four cells of various glasses, VASP's wavenumbers agreed within about 5 cm⁻¹ (root mean square). So small a cell describes the lowest band poorly, and overstates a localised mode's participation ratio.", "columns": ["per cent of the modes", "their mean diffusivity in mm²/s", "per cent of the conductivity at 300 K", "their mean participation ratio at Γ", "per cent of the infrared intensity at Γ, by the Born charges of every cell"], "by_wavenumber_per_cm": {"0 to 50": [1.7, 0.901, 5.8, 0.2, 0.1], "50 to 100": [7.1, 0.504, 13.3, 0.24, 0.7], "100 to 150": [9.3, 0.409, 13.9, 0.27, 1.4], "150 to 200": [8.6, 0.355, 10.9, 0.35, 2.9], "200 to 250": [8.5, 0.315, 9.2, 0.39, 6.2], "250 to 300": [8.1, 0.302, 8.0, 0.39, 11.2], "300 to 350": [7.2, 0.308, 6.8, 0.39, 12.2], "350 to 400": [7.1, 0.313, 6.4, 0.37, 11.6], "400 to 450": [6.9, 0.313, 5.9, 0.36, 11.8], "450 to 500": [6.9, 0.3, 5.2, 0.34, 10.6], "500 to 550": [6.2, 0.286, 4.1, 0.31, 8.0], "550 to 600": [5.3, 0.308, 3.4, 0.27, 6.6], "600 to 650": [4.6, 0.287, 2.5, 0.29, 5.9], "650 to 700": [3.3, 0.278, 1.5, 0.28, 3.6], "700 to 750": [2.9, 0.329, 1.4, 0.27, 2.6], "750 to 800": [2.8, 0.273, 1.0, 0.2, 1.7], "800 to 850": [1.9, 0.197, 0.4, 0.15, 1.7], "850 to 900": [1.0, 0.097, 0.1, 0.07, 0.6], "900 to 950": [0.6, 0.071, 0.0, 0.04, 0.7]}}, "dielectric_response": {"method": "Perturbation theory in r²SCAN+rVV10 by our DFT code, on a shifted 2×2×2 mesh, with the ions' part from the harmonic modes at Γ. One soft mode can dominate that part in a cell, so these are medians over every cell.", "known_error": "These weren't themselves checked against measurements. In 356 oxide cells both constants were a median 2% above those of a method in VASP, whose static constant erred by about 25% against measured oxides. That one was 1.6 to 1.8 times too high for five of nine films with much La or Zr, and only 0.4 to 0.6 of the four highest measured constants, those of Nb₂O₅, SrTa₂O₆, LaLuO₃ and a bismuth borate.", "electronic_dielectric_constant": 4.73, "static_dielectric_constant": 22.5, "mean_born_charges_e": {"Hf": 5.16, "Nb": 5.92, "O": -2.52, "Zr": 5.26}}, "notes_on_the_results": {"remarks": ["1 of the 6 melts showed Bragg peaks at first, and ended amorphous only when cooled again, faster."]}, "run_times": ["r²SCAN+rVV10 relaxation, perturbation theory with a field and Allen–Feldman sums in our DFT code, 6 runs (100 to 103 atoms): 646 to 1,222 s each on 16 vCPUs (AMD EPYC)."]}